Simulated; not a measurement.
{"property": "how strain changes a point defect's energies", "host": "zinc-blende ZnSe", "formula": "ZnSe", "defect": "an interstitial Se", "symbol": "Se_i", "method": "Plane-wave PAW DFT, in a supercell of 256 sites with one k-point away from Γ, Gaussian smearing of 0.01 eV and no symmetry, at 0 K and without vibrations, dispersion or spin–orbit coupling. Each charge starts from its own lowest site, structure and spin, which a search of many sites, rebonded shapes and random moves had found in r²SCAN and HSE06, without strain. Other low shapes or spins were tried again here, and any that came lower was taken. HSE06 relaxed the atoms to 0.005 eV/Å without strain, and to 0.01 at each strain of the series. DD-r²SCAN and r²SCAN each moved the atoms again, without strain. Each method has its own lattice and elastic constants, and its cutoff's middle is 390 eV in HSE06, 450 eV in DD-r²SCAN and 450 eV in r²SCAN. DD-r²SCAN is a dielectric-dependent global hybrid on r²SCAN, whose 15.6% of exact exchange is the inverse of r²SCAN's optical permittivity. G₀W₀ gives only the slope of the host's gap, on r²SCAN's orbitals and lattice and among 6×6×6 k-points. Each relaxed cell was searched for lower electronic states, with an open shell's net spin held. A strained one starts from the unstrained structure and magnetic order, so another form may come lower under strain. Dipoles come from the stress less the perfect supercell's, averaged over the defect's own symmetry. Charged formation energies have Kumagai and Oba's correction, with r²SCAN's static permittivity and its slope in the strain. Their dipoles take the band edge's own slope, in place of the program's estimated offset.", "known_error": "Against measurements, and as a share of their mean size, HSE06 missed the volumes of 12 dopants in Si, Ge, GaAs and diamond by 20% on average, the pressure shifts of 16 levels in Si, Ge, GaAs and InP by 19%, and the traceless dipoles of 6 defects in Si and diamond by 26%, with every clear sign right. Most of those levels' shifts are largely the band's own. No other host was checked, and so no oxide or nitride.", "definitions": "Strain and stress are positive in tension. The conventional cell's a lies along x and its b in the plane of x and y, and tensors are listed as xx, yy, zz, yz, xz and xy. The elastic dipole is minus the formation energy's slope in the strain, with the atoms' chemical potentials fixed. The relaxation volume is that energy's slope in the pressure, where 1 Å³ is 6.24 meV/GPa. It's the crystal's change of volume at a fixed number of sites. An atom's listed neighbours are only its nearest, and may leave out bonds that are over about a tenth longer. A charged defect's values depend on where its electrons go, and have the Fermi level tied to the valence band's top unless they name the conduction band. Where a strain splits either edge, dipoles and slopes take its mean, while the series takes the highest valence state and the lowest conduction one. Under biaxial strain the crystal is a film on the named plane with a free face, and under uniaxial stress a bar along the named direction with free sides, both by linear elasticity. Slopes are for the printed orientation under each equivalent plane or direction. The series takes at each sign the one that lowers the energy most, as if the defect could turn. Each charge is oriented and turned by itself, so the difference of two charges' printed slopes needn't be a level's.", "notes": [], "host_crystal": {"space_group": "F-43m", "a_b_c_Å": {"HSE06": [5.701, 5.701, 5.701], "DD-r²SCAN": [5.664, 5.664, 5.664], "r²SCAN": [5.667, 5.667, 5.667]}, "volume_per_atom_Å3": {"HSE06": 23.16, "DD-r²SCAN": 22.71, "r²SCAN": 22.74}, "bulk_modulus_GPa": {"HSE06": 62, "DD-r²SCAN": 67, "r²SCAN": 65}, "elastic_constants_in_HSE06_GPa": {"C11": 87, "C12": 50, "C44": 40}, "band_gap_eV": {"HSE06": 2.34, "DD-r²SCAN": 2.82, "r²SCAN": 1.88}, "gap_under_pressure_meV_per_GPa": {"HSE06": 72.1, "DD-r²SCAN": 69.9, "r²SCAN": 65.6, "G₀W₀": 77.5}, "dipole_to_add_per_unit_charge_for_the_conduction_band_in_HSE06_eV": [4.5, 4.5, 4.5, 0.0, 0.0, 0.0]}, "states": [{"charge": 1, "net_spin_μB": 1, "structure_in_HSE06": {"point_group_within_0.04_Å": "1", "in_words": "One Se lies between the sites, with 1 Se at 2.26 Å, 1 Zn at 2.44 Å and 1 Zn at 2.65 Å. One Se lies between the sites, with 1 Se at 2.26 Å, 1 Zn at 2.46 Å and 1 Zn at 2.62 Å. A site of Se, which in the perfect crystal has 4 neighbours at a mean 2.47 Å, is empty, with 4 Zn at 2.92 to 2.97 Å from its middle. The host's other largest moves are Zn by 0.51 Å, Zn by 0.48 Å, Zn by 0.48 Å and Zn by 0.45 Å. The largest moments, in μB, are 0.36 on Se and 0.31 on Se.", "nearest_atoms_Å": ["Se 1.02 -0.52 -0.12", "Se -1.00 0.48 -0.07", "Zn 1.72 -1.58 1.97", "Zn -1.72 1.68 1.95", "Zn -1.78 -1.55 -1.53", "Zn 1.72 1.63 -1.51"]}, "Bader_charges_and_volumes_in_HSE06": "Se -0.29 e and 27.2 Å³; Se -0.30 e and 27.7 Å³; the perfect host's Se -0.86 e and 31.6 Å³; the perfect host's Zn +0.86 e and 14.7 Å³", "elastic_dipole_eV": {"HSE06": [14.2, 10.2, 13.8, 0.3, 0.6, -1.3], "DD-r²SCAN": [15.6, 11.2, 14.3, 0.9, 0.8, -0.9], "r²SCAN": [15.3, 10.9, 14.2, 0.8, 0.8, -0.9]}, "relaxation_volume_Å3": {"HSE06": 32.9, "DD-r²SCAN": 32.9, "r²SCAN": 33.0}, "relaxation_volume_with_the_Fermi_level_at_the_conduction_band_Å3": {"HSE06": 44.4, "DD-r²SCAN": 44.1, "r²SCAN": 43.6}, "slopes_of_the_formation_energy": {"meV_per_%_of_biaxial_strain": {"(0 0 1)": {"HSE06": -85, "DD-r²SCAN": -99, "r²SCAN": -95}, "(0 1 0)": {"HSE06": -163, "DD-r²SCAN": -167, "r²SCAN": -167}, "(1 0 0)": {"HSE06": -77, "DD-r²SCAN": -72, "r²SCAN": -72}}, "meV_per_%_of_strain_under_uniaxial_stress": {"[1 1 0]": {"HSE06": -30, "DD-r²SCAN": -41, "r²SCAN": -39}, "[1 -1 0]": {"HSE06": -55, "DD-r²SCAN": -59, "r²SCAN": -57}, "[1 0 -1]": {"HSE06": -75, "DD-r²SCAN": -77, "r²SCAN": -76}, "[0 1 1]": {"HSE06": -41, "DD-r²SCAN": -46, "r²SCAN": -44}, "[0 1 -1]": {"HSE06": -36, "DD-r²SCAN": -28, "r²SCAN": -29}, "[1 0 1]": {"HSE06": -88, "DD-r²SCAN": -92, "r²SCAN": -93}}}}, {"charge": 0, "net_spin_μB": 0, "structure_in_HSE06": {"point_group_within_0.04_Å": "2", "in_words": "One Se lies between the sites, with 1 Se at 2.32 Å and 2 Zn at 2.39 to 2.47 Å. A second has the same distances. A site of Se, which in the perfect crystal has 4 neighbours at a mean 2.47 Å, is empty, with 4 Zn at 2.78 to 2.87 Å from its middle. The host's other largest moves are Zn by 0.40 Å, Zn by 0.40 Å, Zn by 0.36 Å and Zn by 0.36 Å.", "nearest_atoms_Å": ["Se 1.02 -0.55 -0.12", "Se -1.02 0.55 -0.12", "Zn -1.70 1.59 1.92", "Zn 1.70 -1.60 1.92", "Zn 1.75 1.48 -1.33", "Zn -1.75 -1.48 -1.33"]}, "Bader_charges_and_volumes_in_HSE06": "Se -0.49 e and 27.6 Å³; Se -0.49 e and 27.6 Å³", "elastic_dipole_eV": {"HSE06": [13.6, 8.8, 11.6, 0.0, 0.0, -1.3], "DD-r²SCAN": [14.6, 9.5, 12.4, 0.0, 0.0, -1.6], "r²SCAN": [14.3, 9.4, 12.3, 0.0, 0.0, -1.6]}, "relaxation_volume_Å3": {"HSE06": 29.2, "DD-r²SCAN": 29.2, "r²SCAN": 29.4}, "slopes_of_the_formation_energy": {"meV_per_%_of_biaxial_strain": {"(0 0 1)": {"HSE06": -90, "DD-r²SCAN": -95, "r²SCAN": -91}, "(0 1 0)": {"HSE06": -152, "DD-r²SCAN": -158, "r²SCAN": -156}, "(1 0 0)": {"HSE06": -47, "DD-r²SCAN": -48, "r²SCAN": -49}}, "meV_per_%_of_strain_under_uniaxial_stress": {"[1 1 0]": {"HSE06": -32, "DD-r²SCAN": -32, "r²SCAN": -31}, "[1 -1 0]": {"HSE06": -58, "DD-r²SCAN": -64, "r²SCAN": -62}, "[1 0 -1], [1 0 1]": {"HSE06": -76, "DD-r²SCAN": -80, "r²SCAN": -79}, "[0 1 1], [0 1 -1]": {"HSE06": -24, "DD-r²SCAN": -24, "r²SCAN": -25}}}}], "levels": [{"transition": "(+1/0)", "above_the_valence_band_eV": {"HSE06": 0.42, "DD-r²SCAN": 0.54, "r²SCAN": 0.14}, "growth_of_its_distance_from_the_valence_band_meV_per_GPa": {"HSE06": -23, "DD-r²SCAN": -23, "r²SCAN": -23}, "growth_of_its_distance_from_the_conduction_band_meV_per_GPa": {"HSE06": 95, "DD-r²SCAN": 93, "r²SCAN": 88}}], "agreement_of_the_methods": "Each of the defect's volumes and slopes has 3 methods. Of the 21 that aren't close to zero, they agree on every sign, and their range is a median 5% of the largest size. They agree on the order of the charges' volumes.", "series_in_HSE06": {"hydrostatic_pressure": {"volume_change_%": [-1.5, 0.0, 1.5], "pressure_GPa": [0.97, 0.0, -0.9], "band_gap_eV": [2.405, 2.338, 2.271], "charge_+1": {"change_in_formation_energy_meV": [194, 0, -188], "the_same_at_the_conduction_band_meV": [262, 0, -255], "mean_distance_from_Se_to_its_1_nearest_Se_Å": [2.261, 2.261, 2.262]}, "charge_0": {"change_in_formation_energy_meV": [173, 0, -168], "mean_distance_from_Se_to_its_1_nearest_Se_Å": [2.321, 2.321, 2.322]}, "(+1/0)_above_the_valence_band_eV": [0.399, 0.421, 0.441]}, "biaxial_strain_on_(0 0 1)_unless_another_is_named": {"strain_%": [-2.0, -1.0, 0.0, 1.0, 2.0], "stress_GPa": [-1.68, -0.82, 0.0, 0.77, 1.49], "volume_change_per_unit_strain": 0.85, "band_gap_eV": [2.349, 2.346, 2.338, 2.247, 2.16], "rise_of_the_valence_top_beyond_its_mean_slope_meV": [60, 28, 0, 51, 98], "what_spin–orbit_coupling_would_add_to_that_rise_meV": [1, 0, 0, -23, -39], "charge_+1": {"plane": ["(1 0 0)", "(1 0 0)", null, "(0 1 0)", "(0 1 0)"], "change_in_formation_energy_meV": [194, 99, 0, -114, -236], "the_same_at_the_conduction_band_meV": [205, 108, 0, -205, -414], "mean_distance_from_Se_to_its_1_nearest_Se_Å": [2.248, 2.253, 2.261, 2.259, 2.259]}, "charge_0": {"plane": ["(1 0 0)", "(1 0 0)", null, "(0 1 0)", "(0 1 0)"], "change_in_formation_energy_meV": [79, 43, 0, -151, -302], "mean_distance_from_Se_to_its_1_nearest_Se_Å": [2.305, 2.313, 2.321, 2.323, 2.326]}, "(+1/0)_above_the_valence_band_eV": [0.306, 0.364, 0.421, 0.383, 0.355]}, "uniaxial_stress_along_[1 1 0]_unless_another_is_named": {"strain_%": [-1.0, 0.0, 1.0], "stress_GPa": [-0.81, 0.0, 0.78], "volume_change_per_unit_strain": 0.43, "band_gap_eV": [2.31, 2.338, 2.292], "rise_of_the_valence_top_beyond_its_mean_slope_meV": [45, 0, 26], "what_spin–orbit_coupling_would_add_to_that_rise_meV": [-20, 0, -5], "charge_+1": {"direction": ["[1 1 0]", null, "[1 0 1]"], "change_in_formation_energy_meV": [71, 0, -65], "the_same_at_the_conduction_band_meV": [44, 0, -111], "mean_distance_from_Se_to_its_1_nearest_Se_Å": [2.265, 2.261, 2.261]}, "charge_0": {"direction": ["[0 1 1]", null, "[1 0 -1]"], "change_in_formation_energy_meV": [21, 0, -77], "mean_distance_from_Se_to_its_1_nearest_Se_Å": [2.317, 2.321, 2.323]}, "(+1/0)_above_the_valence_band_eV": [0.371, 0.421, 0.409]}}, "run_times": ["r²SCAN relaxation and search for lower states of the perfect supercell, in the DFT code (256 atoms): 343 s on 32 vCPUs (Intel Xeon).", "r²SCAN relaxation, in the DFT code, 2 runs (257 atoms): 957 to 1,220 s each on 32 vCPUs (AMD EPYC 9755, Intel Xeon 6975P-C).", "HSE06 relaxation and search for lower states of the perfect supercell, in the DFT code (256 atoms): 89 s on one H100.", "HSE06 relaxation and search for lower states, in the DFT code, 2 runs (257 atoms): 103 to 155 s each on one H100.", "HSE06 relaxations and searches for lower states under strain of the perfect supercell, in the DFT code, 7 runs (256 atoms): 170 to 339 s each on one H100.", "HSE06 relaxations and searches for lower states under strain, in the DFT code, 2 runs (257 atoms): 726 to 922 s each on one H100.", "r²SCAN relaxation, in the DFT code, 3 runs (257 atoms): 325 to 822 s each on 16 vCPUs (AMD EPYC 9755, Intel Xeon 6975P-C).", "DD-r²SCAN relaxation and search for lower states of the perfect supercell, in the DFT code (256 atoms): 132 s on one H100.", "DD-r²SCAN relaxation and search for lower states, in the DFT code, 2 runs (257 atoms): 141 to 274 s each on one H100.", "r²SCAN relaxation and search for lower states, in the DFT code, 2 runs (257 atoms): 607 to 1,622 s each on 32 vCPUs (AMD EPYC 9755)."]}